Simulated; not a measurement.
{"formula": "FeRh", "space_group": "Pm-3m", "property": "orbital make-up of the electronic states", "method": {"name": "r²SCAN, with Löwdin's projections of the states", "program": "our DFT code", "known_error": "In our tests on 61 crystals, our DFT code and VASP agreed within 0.05 eV on a centre and 1 point on a share nine times in ten, but another choice of orbitals often changes a share by 10 to 60% of itself, and typically moves a centre by 0.1 eV, or by 0.3 for an early metal's d and 0.7 for a metal's p."}, "notes": ["Our DFT code projects the states on free atoms' orbitals, made orthogonal by Löwdin's method, and our own script averages over energy, so counts and shares are approximate.", "A shell's centre is the mean energy of the middle 80% of its filled states, over all its element's atoms, and its marks are the means around their 10% and 90% points. Its count includes its share of the bonds, so a formally empty shell has one too.", "Energies are from the Fermi level, and states are counted down to −12 eV. A shell may have gaps between its marks, so its centre is a mean and needn't be a level. Weight in a distant band can pull a mark far out, and the centre too.", "Densities of states are of both spins, and are converged to about 5%, except beside narrow peaks and in dips. Those at the Fermi level are averaged over about 0.1 eV, so beside a steep edge they take in its tail.", "The rest of the states lies in shells that aren't named, such as most elements' outer s, or in no orbital, as between the atoms. Most metals' empty p shells aren't projected on, so their neighbours' counts and shares take in part of that weight.", "The remaining notes are on the crystal's structure and ground state.", "r²SCAN can give a metal moments that are too large, or that the real one lacks, and can choose the wrong order."], "caution": "The crystal's structure or ground state is in some doubt; see the notes after the results.", "values": {"filled_shells": {"Fe 3d": {"electrons_per_atom": 6.4, "centre_eV": -4.07, "lower_mark_eV": -5.9, "upper_mark_eV": -1.7}, "Rh 4d": {"electrons_per_atom": 8.4, "centre_eV": -3.37, "lower_mark_eV": -5.7, "upper_mark_eV": -1.6}}, "states_at_the_fermi_level_per_eV_per_atom": 0.86, "mean_states_per_eV_per_atom_in_ranges_from_the_fermi_level": {"−1.5 to 0 eV": 0.44, "−0.3 to 0 eV": 0.48, "0 to 0.3 eV": 1.11, "0 to 1.5 eV": 1.31}, "shares_at_the_fermi_level_percent": {"Fe 3d": 76, "Rh 4d": 16, "the rest": 8}, "states_at_the_fermi_level_per_eV_per_atom_of_its_element": {"Fe 3d": 1.31, "Rh 4d": 0.27}}, "structure": {"cell": {"a": 2.992}, "sites": [["Fe", "1a", 0, 0, 0], ["Rh", "1b", 0.5, 0.5, 0.5]], "relaxed_in": "r²SCAN", "starting_structure": "a measured one from the Crystallography Open Database"}, "ground_state": {"method": "r²SCAN", "program": "our DFT code", "energy_above_hull_meV_per_atom": 0, "magnetic_order": "ferromagnetic"}, "notes_on_the_results": {"notes": ["Within 1.5 eV of the Fermi level the density of states, per eV and atom and averaged over about 0.1 eV, is highest (1.55) at +0.55 eV. Within 1.5 eV of the Fermi level it is lowest (0.15) at −0.55 eV.", "The remaining notes are on the crystal's structure and ground state.", "The ground state leaves out spin–orbit coupling, which is strong on Rh, and can change or remove the moments, and with them the order and any gap."]}, "run_times": {"this_property": ["Our DFT code, r²SCAN single point with density of states (2 atoms, 12×12×12 k-mesh, 22×22×22 k-mesh for the density of states, spin-polarised): 15 s on 4 vCPUs (Intel Xeon)."]}}